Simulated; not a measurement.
{"title": "CH₃(g) + H* → CH₄(g), at a surface P atom on H-covered GaP(001)-2×2", "sort": "abstraction by a radical", "process": "epitaxy on GaP from the vapour, or its doping, pretreatment or contamination", "equation": "CH₃(g) + H* → CH₄(g)", "surface": "H-covered GaP(001)-2×2: rows of P dimers. One atom of each dimer bears H. The site is a surface P atom. In the equation, * marks a group on the surface.", "molecules": ["the methyl radical"], "series": [{"series": "abstraction by a radical, as the crystal changes (reaction: CH₃(g) + H* → CH₄(g); face: (001)-2×2; cover of the other sites: H; at a surface P atom)", "what_changes": "the crystal", "here": "GaP"}, {"series": "abstraction by a radical, as the reaction changes (crystal: GaP; face: (001)-2×2; cover of the other sites: H; at a surface P atom)", "what_changes": "the reaction", "here": "CH₃(g) + H* → CH₄(g)"}], "method": {"slab": "The slab has 7 atomic layers, and was built at the bulk's r²SCAN+rVV10 lattice constants. Its lowest two layers are held, as is the underside's ending of H on three dangling bonds in four. The top's reconstruction and cover were chosen, and weren't tested against others. For this record DFT relaxed all but the 28 held atoms of the slab's 72 (Ga₂₄P₃₂H₁₆), in a periodic cell of 10.87 by 10.87 Å at 90° (1.18 nm²) that is 25 Å high.", "dft": "Plane-wave PAW DFT in our DFT code, with a cutoff of 510 eV (around which the plane waves fade out), a 2×2 mesh of k-points shifted from Γ by 0.5 and 0.5 of a step, Gaussian smearing of 0.02 eV and a dipole correction. Each gas is one molecule in a box, at the same cutoff. Structures were converged on r²SCAN+rVV10's own forces, to 0.03 eV/Å unless a doubt says otherwise, by our optimiser, in which a learned potential only chooses the next point. Each energy is then a single point with a search for lower electronic states, magnetic ones included. The values in HSE06-D3(BJ), rev-vdW-DF2 and RPBE are such single points on r²SCAN+rVV10's structures, and not those methods' own minima or saddles. RPBE has no dispersion term, so can put a state that dispersion binds, as it does a large adsorbed molecule, far too high.", "search": "Paths were searched with the potential PET-MAD (PET-MAD-S 1.6, learned from r²SCAN without spin), with D3(BJ) added. From 1 choice of reacting atoms it relaxed 80 poses with the bonds half made, tried to climb from 13 of them to saddles, and drove the bonds from 10 other starts, and found 10 paths, repeats included. One of the lowest paths was then tried in DFT. A lower path, or another reaction altogether, may exist. Any barrier between the gas and the path's start wasn't searched for in DFT.", "zero_point_terms": "They are harmonic, from the vibrations of 9 atoms at and around the reacting bonds, with all the others held. Each is for r²SCAN+rVV10's own states, and needn't suit a method whose value is between others."}, "known_errors": ["This sort of step missed our check against measurements. Against 3 measured activation energies for an H atom to take hydrogen from silicon or diamond, with zero-point terms added and the lowest of our mechanisms for each, r²SCAN+rVV10 was off by 0.15 eV on average (131% of their mean size), and too low in each. Most of that error is diamond's, as silicon has almost no barrier.", "In 94 random steps of this kind, a second search with two to four times the tries found a path more than 0.1 eV lower, or one with no barrier, in 6, where barriers averaged 1.0 eV. Six slower ones hadn't ended, and neither search can find a mechanism that wasn't among its routes.", "On our structures, mostly of non-metals, VASP's single points repeated 133 of r²SCAN+rVV10's barriers to 0.008 eV on average (1% of their mean size), and 159 reaction energies to 0.012 eV (1%). A finer k-mesh moved such values by under 0.01 eV on average (under 1%), and by 0.17 eV at most.", "Energies are electronic ones, extrapolated to no smearing, with no zero-point, thermal or entropy terms and no spin–orbit coupling. They hold for this slab and coverage, and the slab's size wasn't varied for this case."], "reacting_bonds": {"site_and_mechanism": "the radical bonds to the H atom", "bonds_to_form": ["C73–H71"], "bonds_to_break": ["P4–H71"]}, "outcome": "No barrier was found along this path. DFT followed it downhill to the reacted state. It starts 0.12 eV below the reactants apart, with the gas's nearest atom 2.3 Å from one of the surface's. That took a rough scan of the bonds' lengths out of a shallow minimum, which rose by no more than 0.01 eV. The path's largest rise is from the path's end to the products apart.", "values": [{"quantity": "barrier from the path's start to its end", "definition": "No saddle was found, in r²SCAN+rVV10. The other methods didn't test that.", "eV": {"r²SCAN+rVV10": 0.0}}, {"quantity": "largest rise", "definition": "Each method's own largest rise from one state to a later one, between the reactants and the products, among the states that it calculated. In r²SCAN+rVV10 it's from the path's end to the products apart.", "eV": {"r²SCAN+rVV10": 0.16, "HSE06-D3(BJ)": 0.2, "rev-vdW-DF2": 0.15, "RPBE": 0.01}, "agreement": "The slab's 3 methods with dispersion span 0.05 eV, or 31% of r²SCAN+rVV10's value.", "zero_point_term_to_add_eV": {"r²SCAN+rVV10": -0.03}}, {"quantity": "adsorption energy", "definition": "The energy of the path's start less that of the reactants apart. It's negative where the gas binds, before it reacts. Only places near the reacting sites were searched.", "eV": {"r²SCAN+rVV10": -0.12, "HSE06-D3(BJ)": -0.16, "rev-vdW-DF2": -0.14, "RPBE": 0.01}, "agreement": "The slab's 3 methods with dispersion agree on the sign, and span 0.04 eV, or 33% of r²SCAN+rVV10's value.", "zero_point_term_to_add_eV": {"r²SCAN+rVV10": 0.04}}, {"quantity": "reaction energy", "definition": "The energy of the products apart less that of the reactants apart. It's negative where the step releases energy. The surface after was relaxed from this path's end, and may not be in its lowest form.", "eV": {"r²SCAN+rVV10": -1.27, "HSE06-D3(BJ)": -1.28, "rev-vdW-DF2": -1.44, "RPBE": -1.41}, "agreement": "The slab's 3 methods with dispersion agree on the sign, and span 0.17 eV, or 13% of r²SCAN+rVV10's value. RPBE, without dispersion, has the same sign as r²SCAN+rVV10.", "zero_point_term_to_add_eV": {"r²SCAN+rVV10": 0.17}}, {"quantity": "reaction energy before anything leaves", "definition": "The energy of the path's end less that of the reactants apart.", "eV": {"r²SCAN+rVV10": -1.43, "HSE06-D3(BJ)": -1.48, "rev-vdW-DF2": -1.59, "RPBE": -1.27}, "agreement": "The slab's 3 methods with dispersion agree on the sign, and span 0.16 eV, or 11% of r²SCAN+rVV10's value. RPBE, without dispersion, has the same sign as r²SCAN+rVV10.", "zero_point_term_to_add_eV": {"r²SCAN+rVV10": 0.2}}, {"quantity": "desorption energy of what leaves", "definition": "The energy of the products apart less that of the path's end. It includes the surface's relaxation afterwards, and no barrier to it was searched for.", "eV": {"r²SCAN+rVV10": 0.16, "HSE06-D3(BJ)": 0.2, "rev-vdW-DF2": 0.15, "RPBE": -0.14}, "agreement": "The slab's 3 methods with dispersion agree on the sign, and span 0.05 eV, or 31% of r²SCAN+rVV10's value. RPBE, without dispersion, has the opposite sign to r²SCAN+rVV10.", "zero_point_term_to_add_eV": {"r²SCAN+rVV10": -0.03}}], "states": {"about": "All of these are r²SCAN+rVV10's, unless a key names another method. An atom's number is its place in the cell, and a bonded neighbour is any atom within about 1.3 times the sum of the covalent radii, which at a saddle can be a mere contact. Energies count from the surface before the step, with any arriving gas far away. Stiff vibrations are the harmonic ones above 1300 cm⁻¹, of the atoms around the reacting bonds alone. Bader's charges are left out where their basins were doubtful, and on a slab with covalent bonds between like atoms, where their signs can mislead. Löwdin's are on another scale, and are too positive by the electrons that their orbitals miss, as their mean shows. Atoms' moments are Hirshfeld's. A slab's gap and edges are those of the whole thin slab at its k-points, surface states and underside included, so they aren't the material's own. Those points omit Γ, so they can overstate even the slab's gap, and serve only to compare states. Where a molecule has no bound empty level, its LUMO is a state of its box. The dipole is the whole cell's, and is positive where its positive end is on top.", "in_order": [{"state": "the surface before the step", "is": "a minimum", "lengths_Å": {"P4–H71": 1.41}, "stiff_vibrations_per_cm": [2400], "bonded_neighbours_Å": {"P4": "H71 1.41, P5 2.24, Ga14 2.42, Ga12 2.42", "H71": "P4 1.41"}, "loewdin_charges_e": {"P4": 0.18, "H71": 0.06, "mean of all atoms": 0.03}, "gap_eV": {"r²SCAN+rVV10": 1.9, "HSE06-D3(BJ)": 2.47}, "band_edges_from_the_vacuum_eV": {"r²SCAN+rVV10": {"highest_filled": -5.06, "lowest_empty": -3.16}, "HSE06-D3(BJ)": {"highest_filled": -5.36, "lowest_empty": -2.89}}, "dipole_e_Å": -0.25}, {"state": "the arriving gas", "is": "a molecule of CH₃", "stiff_vibrations_per_cm": [1402, 1403, 3114, 3293, 3294], "bonded_neighbours_Å": {"C73": "H76 1.08, H75 1.08, H74 1.08"}, "loewdin_charges_e": {"C73": -0.48, "mean of all atoms": 0.04}, "moments_muB": {"molecule": 1.0, "C73": 0.82}, "homo_lumo_gap_eV": {"r²SCAN+rVV10": 3.84, "HSE06-D3(BJ)": 4.4}}, {"state": "the path's start", "is": "a minimum", "energy_eV": -0.12, "lengths_Å": {"C73–H71": 2.3, "P4–H71": 1.42}, "stiff_vibrations_per_cm": [1400, 1404, 2263, 3106, 3283, 3288], "bonded_neighbours_Å": {"P4": "H71 1.42, P5 2.24, Ga14 2.41, Ga12 2.42", "H71": "P4 1.42", "C73": "H75 1.08, H76 1.08, H74 1.08"}, "loewdin_charges_e": {"P4": 0.18, "H71": 0.06, "C73": -0.48, "mean of all atoms": 0.03}, "moments_muB": {"cell": 1.0, "C73": 0.76}, "gap_eV": {"r²SCAN+rVV10": 1.9, "HSE06-D3(BJ)": 2.47}, "dipole_e_Å": -0.2}, {"state": "the path's end", "is": "a minimum", "energy_eV": -1.43, "lengths_Å": {"C73–H71": 1.09, "P4–H71": 3.65}, "bonded_neighbours_Å": {"P4": "P5 2.16, Ga14 2.40, Ga12 2.40", "H71": "C73 1.09", "C73": "H76 1.09, H75 1.09, H74 1.09, H71 1.09"}, "loewdin_charges_e": {"P4": 0.06, "H71": 0.17, "C73": -0.63, "mean of all atoms": 0.03}, "moments_muB": {"cell": 1.0, "P4": 0.48, "P5": 0.17}, "gap_eV": {"r²SCAN+rVV10": 0.56, "HSE06-D3(BJ)": 1.05}, "dipole_e_Å": -0.28}, {"state": "the surface after the step", "is": "a minimum", "bonded_neighbours_Å": {"P4": "P5 2.16, Ga14 2.40, Ga12 2.40"}, "loewdin_charges_e": {"P4": 0.06, "mean of all atoms": 0.03}, "moments_muB": {"cell": 1.0, "P4": 0.48, "P5": 0.17}, "gap_eV": {"r²SCAN+rVV10": 0.57, "HSE06-D3(BJ)": 1.06}, "band_edges_from_the_vacuum_eV": {"r²SCAN+rVV10": {"highest_filled": -5.17, "lowest_empty": -4.6}, "HSE06-D3(BJ)": {"highest_filled": -5.45, "lowest_empty": -4.4}}, "dipole_e_Å": -0.33}, {"state": "the leaving gas", "is": "a molecule of CH₄", "lengths_Å": {"C73–H71": 1.09}, "bonded_neighbours_Å": {"H71": "C73 1.09", "C73": "H76 1.09, H71 1.09, H74 1.09, H75 1.09"}, "loewdin_charges_e": {"H71": 0.21, "C73": -0.65, "mean of all atoms": 0.04}, "homo_lumo_gap_eV": {"r²SCAN+rVV10": 9.74, "HSE06-D3(BJ)": 10.18}}]}, "structures": {"about": "Positions in Å of the reacting groups and the atoms that hold them, with the vacuum along +z. The slab is periodic in its plane, so two bonded atoms may be printed a cell apart. The minima and saddles are r²SCAN+rVV10's.", "the path's start": "P4 6.21 4.75 14.85; P5 4.64 6.32 15.16; Ga12 5.27 2.83 13.73; Ga14 8.13 5.69 13.72; H71 6.52 4.39 16.19; C73 6.15 3.55 18.30; H74 5.64 2.67 17.93; H75 7.20 3.51 18.53; H76 5.59 4.44 18.52", "the path's end": "P4 6.21 4.74 14.85; P5 4.69 6.27 15.06; Ga12 5.27 2.83 13.76; Ga14 8.12 5.69 13.75; H71 6.79 1.33 16.01; C73 6.68 1.26 17.10; H74 5.99 0.45 17.34; H75 7.65 1.07 17.54; H76 6.27 2.20 17.47"}, "run_times": ["relaxations with the learned potential PET-MAD and D3(BJ) (72 atoms): 20 s on 8 vCPUs (AMD EPYC).", "search for the step's paths with the learned potential PET-MAD and D3(BJ) (76 atoms): 501 s on 16 vCPUs (AMD EPYC).", "r²SCAN+rVV10 relaxation in our DFT code, with the learned potential PET-MAD choosing the steps, 2 runs (71 to 72 atoms): 37 to 195 s each on 16 vCPUs (AMD EPYC, Intel Xeon).", "r²SCAN+rVV10 single point in our DFT code, with a search for lower electronic states, 4 runs (71 to 76 atoms): 94 to 327 s each on 16 vCPUs (AMD EPYC, Intel Xeon).", "r²SCAN+rVV10 relaxation of a molecule in our DFT code, with the learned potential PET-MAD choosing the steps, 2 runs (4 to 5 atoms): 38 to 53 s each on 8 vCPUs (AMD EPYC, Intel Xeon).", "r²SCAN+rVV10 single point of a molecule in our DFT code, with a search for lower electronic states, 2 runs (4 to 5 atoms): 19 to 57 s each on 8 vCPUs (AMD EPYC, Intel Xeon).", "r²SCAN+rVV10 search for saddles and their ends in our DFT code, with the learned potential PET-MAD choosing the steps (76 atoms): 781 s on 16 vCPUs (AMD EPYC).", "rev-vdW-DF2 single point of a molecule in our DFT code, with a search for lower electronic states, 2 runs (4 to 5 atoms): 12 to 21 s each on 8 vCPUs (AMD EPYC, Intel Xeon).", "RPBE single point of a molecule in our DFT code, with a search for lower electronic states, 2 runs (4 to 5 atoms): 8 to 13 s each on 8 vCPUs (AMD EPYC, Intel Xeon).", "HSE06-D3(BJ) single point of a molecule in our DFT code, with a search for lower electronic states, 2 runs (4 to 5 atoms): 12 to 21 s each on 8 vCPUs (AMD EPYC, Intel Xeon).", "rev-vdW-DF2 single point in our DFT code, with a search for lower electronic states (72 atoms): 70 s on 16 vCPUs (Intel Xeon).", "RPBE single point in our DFT code, with a search for lower electronic states (72 atoms): 63 s on 16 vCPUs (Intel Xeon).", "HSE06-D3(BJ) single point in our DFT code, with a search for lower electronic states (72 atoms): 729 s on 16 vCPUs (AMD EPYC).", "rev-vdW-DF2 single points on 3 structures in our DFT code, with a search for lower electronic states (76 atoms): 258 s on 16 vCPUs (AMD EPYC).", "RPBE single points on 3 structures in our DFT code, with a search for lower electronic states (76 atoms): 202 s on 16 vCPUs (AMD EPYC).", "HSE06-D3(BJ) single points on 3 structures in our DFT code, with a search for lower electronic states (76 atoms): 1,518 s on 16 vCPUs (AMD EPYC).", "r²SCAN+rVV10 force constants by finite differences in our DFT code, 4 runs (71 to 76 atoms): 376 to 1,866 s each on 16 vCPUs (AMD EPYC, Intel Xeon).", "r²SCAN+rVV10 force constants by finite differences in our DFT code, 2 runs (4 to 5 atoms): 78 to 111 s each on 8 vCPUs (AMD EPYC, Intel Xeon)."]}